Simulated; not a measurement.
{"formula": "Sc4OsCl4", "space_group": "C2/c", "property": "electric field gradients and quadrupole couplings", "method": {"name": "r²SCAN", "program": "dft", "known_error": "These runs use's own PAW data, which differ from the ground state's."}, "notes": ["The gradients are for atoms at rest. Vzz is the tensor's principal value of largest size. A coupling is the size of eQVzz/h, for the isotope's tabulated quadrupole moment Q (Stone, IAEA, INDC(NDS)-0833, 2021). A site's number counts its element's sites in the structure's order.", "Spin–orbit coupling is left out, which can move the gradients at and beside Os. In our tests it moved some heavy elements' by next to nothing, and Bi's in Bi₂Se₃ by over half.", "We haven't compared a gradient at Os with measurement, so the known error doesn't cover it.", "The remaining notes are on the crystal's structure and ground state.", "With spin–orbit coupling a gap in r²SCAN is usually too narrow, so it needn't be nearer the real one than the gap without."], "structure": {"cell": {"a": 11.408, "b": 11.266, "c": 6.147, "beta": 90.77}, "sites": [["Sc", "8f", 0.0774, 0.1822, 0.484], ["Sc", "8f", 0.1803, 0.0772, 0.0135], ["Os", "4e", 0, 0.9903, 0.25], ["Cl", "8f", 0.1205, 0.3025, 0.1011], ["Cl", "8f", 0.1944, 0.3867, 0.6022]], "relaxed_in": "r²SCAN", "starting_structure": "a calculated one from the Materials Project"}, "values": {"sites": {"Sc1": {"Vzz_1e21_V_per_m2": 4.22, "asymmetry": 0.5, "isotope": "45Sc", "quadrupole_coupling_size_MHz": 22.4, "highest_NQR_line_MHz": 4.68}, "Sc2": {"Vzz_1e21_V_per_m2": 3.57, "asymmetry": 0.55, "isotope": "45Sc", "quadrupole_coupling_size_MHz": 19.0, "highest_NQR_line_MHz": 3.94}, "Os": {"Vzz_1e21_V_per_m2": 14.1, "asymmetry": 0.03, "Vzz_axis": "along c", "isotope": "189Os", "quadrupole_coupling_size_MHz": 292, "highest_NQR_line_MHz": 146}, "Cl1": {"Vzz_1e21_V_per_m2": 4.85, "asymmetry": 0.39, "isotope": "35Cl", "quadrupole_coupling_size_MHz": 9.58, "highest_NQR_line_MHz": 4.91}, "Cl2": {"Vzz_1e21_V_per_m2": 4.21, "asymmetry": 0.46, "isotope": "35Cl", "quadrupole_coupling_size_MHz": 8.32, "highest_NQR_line_MHz": 4.3}}}, "ground_state": {"method": "r²SCAN", "program": "dft", "energy_above_hull_meV_per_atom": 0, "magnetic_order": "none"}, "notes_on_the_results": {"notes": ["By Löwdin's projections in the DFT code, Os's d orbitals hold 7.06 electrons, and dxy + dx²−y² − (dxz + dyz)/2 − dz² is +0.07, with z along the axis of Vzz. These counts move charge from anions to cations, so they compare only between sites with like neighbours, and to about 0.03 electron. A positive imbalance makes Vzz more positive, but uneven p orbitals, which aren't counted, often outweigh it.", "The remaining notes are on the crystal's structure and ground state.", "At its size, the gap in r²SCAN is typically 20 to 40% too narrow, by our tests, and can be under half the real one."]}, "run_times": {"this_property": ["r²SCAN single point with electric field gradients (18 atoms, 96 k-points): 68 s on 4 vCPUs (Intel Xeon).", "r²SCAN single point (18 atoms, 96 k-points): 12 s on 16 vCPUs (AMD EPYC).", "Together these used 7.7 vCPU-minutes."]}}